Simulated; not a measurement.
{"formula": "Mn3O2(BO3)", "space_group": "Pbam", "property": "a calculation that gave no result", "of": {"calculation": "magnetocrystalline anisotropy", "settings": {"functional": "r2SCAN", "self-consistent": false}}, "method": {"name": "magnetocrystalline anisotropy, for the crystal as relaxed in r²SCAN+U (U = 1.7 eV on Mn)", "program": "dft"}, "notes": ["The remaining notes are on the crystal's structure and ground state.", "In our tests on oxides of divalent Mn or Ni, the gap in r²SCAN with a U was mostly too narrow, by up to 1.8 eV.", "r²SCAN+U can choose the wrong magnetic order, or give one to a crystal that really has none."], "caution": "The crystal's structure or ground state is in some doubt; see the notes after the results.", "structure": {"cell": {"a": 9.496, "b": 12.916, "c": 3.029}, "sites": [["Mn", "2a", 0, 0, 0], ["Mn", "2d", 0, 0.5, 0.5], ["Mn", "4g", 0.2446, 0.386, 0], ["Mn", "4h", 0.0037, 0.2263, 0.5], ["B", "4g", 0.2261, 0.6386, 0], ["O", "4g", 0.1275, 0.1392, 0], ["O", "4g", 0.153, 0.7314, 0], ["O", "4g", 0.1536, 0.5465, 0], ["O", "4h", 0.1192, 0.359, 0.5], ["O", "4h", 0.121, 0.9199, 0.5]], "relaxed_in": "r²SCAN+U (U = 1.7 eV on Mn)", "starting_structure": "a measured one from the Crystallography Open Database"}, "ground_state": {"method": "r²SCAN+U", "program": "dft", "energy_above_hull_meV_per_atom": 0, "magnetic_order": "antiferromagnetic"}, "notes_on_the_results": {"notes": ["The anisotropy is not settled, since the spins' response to spin–orbit coupling comes out unstable. An unstable response may be the method's fault, or the calculated collinear order may be no minimum.", "The remaining notes are on the crystal's structure and ground state.", "Its volume ends 6% larger than in the measured structure from which it began, which is beyond the usual error.", "In its magnetic order, a distortion shifts atoms by up to 0.06 Å, which is averaged out in the structure that is given."]}, "run_times": {"this_calculation": ["r²SCAN single point with force-theorem magnetic anisotropy, stopped by an error, 2 runs (72 atoms, 45 k-points, spin-polarised): 10 to 13 min each on 16 vCPUs (AMD EPYC).", "r²SCAN single point with force-theorem magnetic anisotropy, stopped by an error (72 atoms, 45 k-points, spin-polarised): 11 min on 32 vCPUs (AMD EPYC).", "Together these used 12 vCPU-hours."]}}